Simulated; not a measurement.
{"formula": "Ni3MnSe6", "space_group": "R3", "property": "altermagnetism and spin splitting", "method": {"name": "r²SCAN", "program": "dft", "known_error": "Its classing of a given order agreed with a second analysis for all 137 antiferromagnets in our tests, so it is as sure as the calculated order and structure."}, "notes": ["The remaining notes are on the crystal's structure and ground state.", "A non-collinear magnetic order, of which none was calculated, may be lower.", "Without a U, r²SCAN can turn an insulating sulfide or selenide with moments into a metal, as r²SCAN did GaV₄S₈ in our tests, though most such metals had no gap in HSE06 either.", "r²SCAN can give a metal moments that are too large, or that the real one lacks, and can choose the wrong order."], "caution": "The crystal's structure or ground state is in some doubt; see the notes after the results.", "structure": {"cell": {"a": 6.207, "c": 16.355}, "sites": [["Ni", "3a", 0, 0, 0], ["Ni", "3a", 0, 0, 0.1917], ["Ni", "3a", 0, 0, 0.5013], ["Mn", "3a", 0, 0, 0.6912], ["Se", "9b", 0.0041, 0.6883, 0.5946], ["Se", "9b", 0.0092, 0.3092, 0.0964]], "relaxed_in": "r²SCAN", "starting_structure": "a calculated one from the Alexandria database"}, "values": {"is_altermagnet": false, "largest_spin_moment_within_a_sphere_μB": 3.47}, "ground_state": {"method": "r²SCAN", "program": "dft", "energy_above_hull_meV_per_atom": 81, "magnetic_order": "antiferromagnetic", "kind_of_order_is_decided_in_this_method": false}, "notes_on_the_results": {"notes": ["In the calculated order, spins are opposed in all of the Mn–Ni3 pairs at 3.11 Å and in 2/3 of the Ni2–Ni3 pairs at 3.60 Å. An element's sites are numbered as they come in the structure. The real crystal's pattern can be another.", "It isn't an altermagnet, since a translation takes one spin's atoms to the other's, which makes the two spins' bands the same at every k-point. None of the orders that were searched is one.", "The remaining notes are on the crystal's structure and ground state.", "The magnetic order is undecided, since the lowest states are too close to rank with confidence.", "In its magnetic order, a distortion strains the crystal by up to 0.3% and shifts atoms by up to 0.03 Å, which is averaged out in the structure that is given."]}}